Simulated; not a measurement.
{"formula": "YFe11Si", "space_group": "C2/m", "property": "orbital make-up of the electronic states", "method": {"name": "r²SCAN, with Löwdin's projections of the states", "program": "our DFT code", "known_error": "In our tests on 61 crystals, our DFT code and VASP agreed within 0.05 eV on a centre and 1 point on a share nine times in ten, but another choice of orbitals often changes a share by 10 to 60% of itself, and typically moves a centre by 0.1 eV, or by 0.3 for an early metal's d and 0.7 for a metal's p."}, "notes": ["Our DFT code projects the states on free atoms' orbitals, made orthogonal by Löwdin's method, and our own script averages over energy, so counts and shares are approximate.", "A shell's centre is the mean energy of the middle 80% of its filled states, over all its element's atoms, and its marks are the means around their 10% and 90% points. Its count includes its share of the bonds, so a formally empty shell has one too.", "Energies are from the Fermi level, and states are counted down to −12 eV, or −17 for Y 4d and Si 3p. A shell may have gaps between its marks, so its centre is a mean and needn't be a level. Weight in a distant band can pull a mark far out, and the centre too.", "Densities of states are of both spins, and are converged to about 5%, except beside narrow peaks and in dips. Those at the Fermi level are averaged over about 0.1 eV, so beside a steep edge they take in its tail.", "The rest of the states lies in shells that aren't named, such as most elements' outer s, or in no orbital, as between the atoms. Most metals' empty p shells aren't projected on, so their neighbours' counts and shares take in part of that weight.", "The d shell of Y is wide enough to take in part of the neighbours' states, so its weight in the filled states and at the Fermi level can be too high.", "The remaining notes are on the crystal's structure and ground state.", "r²SCAN puts the magnetic metals Cr, Fe and Co too low in energy beside many of their compounds, so one that has been made can seem unstable, most of all where that element is among its competing phases.", "r²SCAN can give a metal moments that are too large, or that the real one lacks, and can choose the wrong order."], "values": {"filled_shells": {"Y 4d": {"electrons_per_atom": 2.3, "centre_eV": -2.4, "lower_mark_eV": -5.3, "upper_mark_eV": -0.5}, "Fe 3d": {"electrons_per_atom": 6.8, "centre_eV": -2.48, "lower_mark_eV": -4.4, "upper_mark_eV": -0.8}, "Si 3p": {"electrons_per_atom": 3.3, "centre_eV": -4.24, "lower_mark_eV": -6.4, "upper_mark_eV": -1.2}}, "states_at_the_fermi_level_per_eV_per_atom": 0.66, "mean_states_per_eV_per_atom_in_ranges_from_the_fermi_level": {"−1.5 to 0 eV": 1.26, "−0.3 to 0 eV": 0.67, "0 to 0.3 eV": 0.64, "0 to 1.5 eV": 0.66}, "shares_at_the_fermi_level_percent": {"Fe 3d": 76, "Y 4d": 6, "Si 3p": 3, "the rest": 15}, "states_at_the_fermi_level_per_eV_per_atom_of_its_element": {"Y 4d": 0.49, "Fe 3d": 0.59, "Si 3p": 0.29}}, "structure": {"cell": {"a": 4.788, "b": 11.878, "c": 6.473, "beta": 112.22}, "sites": [["Y", "2a", 0, 0, 0], ["Fe", "2d", 0, 0.5, 0.5], ["Fe", "4e", 0.25, 0.25, 0], ["Fe", "8j", 0.1143, 0.3868, 0.2263], ["Fe", "8j", 0.1825, 0.1794, 0.3591], ["Si", "2c", 0, 0, 0.5]], "relaxed_in": "r²SCAN", "starting_structure": "a calculated one from the Alexandria database"}, "ground_state": {"method": "r²SCAN", "program": "our DFT code", "energy_above_hull_meV_per_atom": 63, "magnetic_order": "ferromagnetic"}, "notes_on_the_results": {"notes": ["Within 1.5 eV of the Fermi level the density of states, per eV and atom and averaged over about 0.1 eV, is highest (2.05) at −1.30 eV. Within 1.5 eV of the Fermi level it is lowest (0.39) at +0.85 eV."]}, "run_times": {"this_property": ["Our DFT code, r²SCAN single point with density of states (13 atoms, 486 k-points, 2,816-point k-mesh for the density of states, spin-polarised): 3.7 min on 16 vCPUs (AMD EPYC)."]}}